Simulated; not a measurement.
{"formula": "LiAsF6", "space_group": "R-3", "property": "band gap under pressure", "method": {"name": "r²SCAN, from cells of slightly less and more volume with the shape and atoms relaxed, at 0 K", "program": "dft", "known_error": "In our tests of r²SCAN on nine mostly stiff crystals without moments, the gap's dE/d ln V was on average 1.0 eV from the measured one and its dE/dP 7 meV per GPa, though a soft crystal's error per GPa can be many times that."}, "notes": ["The remaining notes are on the crystal's structure and ground state.", "The gap of a halide in r²SCAN is typically 25 to 35% too narrow, by our tests."], "values": {"gap_slope_with_pressure_meV_per_GPa": 69.4, "gap_slope_with_log_volume_eV": -1.4, "least_direct_gap_slope_with_log_volume_eV": -1.87, "hydrostatic_bulk_modulus_GPa": 20.2}, "structure": {"cell": {"a": 4.943, "c": 13.069}, "sites": [["Li", "3a", 0, 0, 0], ["As", "3b", 0, 0, 0.5], ["F", "18f", 0.0289, 0.4009, 0.2435]], "relaxed_in": "r²SCAN", "starting_structure": "a calculated one from the Materials Project"}, "ground_state": {"method": "r²SCAN", "program": "dft", "energy_above_hull_meV_per_atom": 0, "band_gap_eV": 6.73, "magnetic_order": "none"}, "notes_on_the_results": {"notes": ["With 2% less and more volume (steps of 0.02 in ln V), and the shape and atoms relaxed, the pressure changes by +0.44 and −0.36 GPa, which is a bulk modulus of 20.2 GPa. Each 1% of volume changes a by 0.48% and c by 0.05%.", "The r²SCAN gap changes by +26 meV when squeezed and by −30 meV when stretched, so dE/d ln V is −1.40 eV and dE/dP is 69.4 meV per GPa.", "The least direct gap changes by +38 meV when squeezed and by −37 meV when stretched, so its dE/d ln V is −1.87 eV and its dE/dP is 92.6 meV per GPa."]}, "run_times": {"this_property": ["r²SCAN relaxation in a fixed cell, 5 runs (8 atoms, 432 k-points): from 5 s (1 step) to 10 s (4 steps) on 16 vCPUs (AMD EPYC), summing to 37 s.", "r²SCAN single point with band energies, 3 runs (8 atoms, 100 k-points): from 6 s (bands at 42 k-points) to 8 s (bands at 41 k-points) on 4 vCPUs (AMD EPYC), summing to 22 s.", "Together these used 11 vCPU-minutes."]}}